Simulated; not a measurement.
{"formula": "Sc6NiRh", "space_group": "I4/mmm", "property": "a calculation that gave no result", "of": {"calculation": "magnetocrystalline anisotropy", "settings": {"functional": "r2SCAN", "self-consistent": false}}, "method": {"name": "magnetocrystalline anisotropy, for the crystal as relaxed in r²SCAN", "program": "dft"}, "notes": ["The remaining notes are on the crystal's structure and ground state.", "r²SCAN can give a metal moments that are too large, or that the real one lacks, and can choose the wrong order."], "structure": {"cell": {"a": 4.616, "c": 15.544}, "sites": [["Sc", "4e", 0, 0, 0.2496], ["Sc", "8g", 0, 0.5, 0.098], ["Ni", "2a", 0, 0, 0], ["Rh", "2b", 0, 0, 0.5]], "relaxed_in": "r²SCAN", "starting_structure": "a calculated one from the Alexandria database"}, "ground_state": {"method": "r²SCAN", "program": "dft", "energy_above_hull_meV_per_atom": 72, "magnetic_order": "ferromagnetic"}, "notes_on_the_results": {"notes": ["The anisotropy is not settled, since the spins' response to spin–orbit coupling could not be solved."]}, "run_times": {"this_calculation": ["r²SCAN single point with force-theorem magnetic anisotropy, stopped by an error (8 atoms, 243 k-points, spin-polarised): 26 s on 16 vCPUs (Intel Xeon)."]}}